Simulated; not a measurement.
{"film": "amorphous In–Ga–Zn oxide (In:Ga:Zn = 1:3:2)", "defect": "none", "method": "Plane-wave PAW DFT in VASP 6.6.1, with the potentials In_d, Ga_d_GW, Zn, O and H, at 450 eV, in a periodic amorphous cell of about 72 metal atoms, made self-consistent at the one k-point (¼, ¼, ¼). Each run begins with a rough one in PBEsol, which in a charged cell gives a BRMIX warning, as it starts from neutral atoms. Every run is a single point at a structure that r²SCAN relaxed in our DFT code, in a cell that a learned potential had quenched. r²SCAN and LAK are meta-GGAs, and HSE06 is a screened hybrid. A shift is a core electron's binding energy, as XPS sees it, less its element's mean in the perfect cell. An initial-state shift has no hole, and is that of the depth of r²SCAN's 1s level, for the metals too. A shift with the hole comes from the cost in total energy of taking an electron from one atom's O 1s, In 3d, Ga 2p or Zn 2p shell and out of the cell, while the valence electrons relax, without spin, and the atoms and the other core electrons are held. That cost less the 1s level's depth is set against its mean over eight O, or two atoms of that metal, drawn at random from the perfect cell, and the difference is added to the initial-state shift. So a cell's drawn atoms of one element have the same mean shift in every method, and the methods' agreement on the metals is partly by construction. The crystals were relaxed in r²SCAN in VASP, and then run likewise. In, Ga and Zn count as bonded to O within 2.65, 2.35 and 2.5 Å, and to H within 2.45, 2.2 and 2.25, and H to O within 1.3.", "film's_making": "The film is modelled by 8 cubic, periodic and stoichiometric cells of 168 atoms, with no surface and no hydrogen of their own. A learned potential cooled each from a melt, at 10 K/ps from 1,900 to 700 K, at no pressure. r²SCAN relaxed the cells to zero pressure, though a cube keeps a shear stress of about 1 GPa, and aged them: it put a vacancy (neutral, and +2) or a proton at each O, or a hydride beside each metal atom, relaxed, undid that and relaxed again, and kept any form that was over 0.04 eV lower with no O–O or metal–metal bond. A wider search can still find lower ones. A sputtered or ALD film isn't made so, and its structure may differ.", "known_errors": "An initial-state shift can have the wrong sign beside a defect: in our first 450 or so defects, r²SCAN's hole added 0.4 to 1.0 eV at a hydroxyl, and took 0.3 to 1.0 eV from a metal with trapped electrons, 0.2 ± 0.1 from a hydride's metal and 0.1 ± 0.2 from an O beside a vacancy. Beside a charged defect that was alone, with no free carriers, the shifts would be roughly 0.2 eV higher for each positive charge and lower for each negative one, which can be 100% of them, and that isn't added. The few drawn atoms leave the zero of the shifts with a hole unsure by about 0.04 eV, or 8% of a shift of 0.5 eV. In five defects' cells, a cutoff of 600 eV or four k-points moved r²SCAN's shifts by at most 0.01 eV, or 2% of their mean size. Between gases, such shifts were within about 5% of those of PySCF with all electrons, though each metal had only two or three gases. No larger cell was tried, and no second code has repeated a film.", "lab_check": "Against hydroxyls' measured O 1s shifts in eight crystalline hydroxides and oxyhydroxides, r²SCAN's were 14% (0.16 eV) off on average, mostly too small, which passes our bar of 25%. LAK's and HSE06's were 12% off. In amorphous InGaZnO₄, ZnGa₂O₄ and ZnAl₂O₄, seven separations of O 1s from a metal's line, less the same in that metal's own oxide, were 92% (0.23 eV) off in r²SCAN, which misses that bar, though the sources themselves scatter by 0.1 to 0.3 eV. The shifts of metal–metal bonds in GaSe and InSe had the right sign and were 33% too small, but are too few for a test. No shift at a vacancy or a hydride was checked.", "series": "XPS shifts: perfect cells of amorphous In–Ga–Zn oxide (In:Ga:Zn = 1:3:2)", "cell": {"name": "cell 5", "atoms": "In12 Ga36 Zn24 O96", "side_Å": 12.89, "film's_density_g/cm³": 5.48}, "atoms": [{"line": "In 3d of atom 0", "neighbours": "O at 2.11, 2.15, 2.19, 2.20, 2.24 and 2.28 Å; nearest metal Ga at 3.01 Å", "initial-state_shift_in_r²SCAN_eV": 0.05, "shift_with_the_hole_eV": {"r²SCAN": 0.07, "LAK": 0.08, "HSE06": 0.07}}, {"line": "In 3d of atom 11", "neighbours": "O at 2.07, 2.09, 2.14, 2.24 and 2.29 Å; nearest metal Zn at 3.02 Å", "initial-state_shift_in_r²SCAN_eV": -0.23, "shift_with_the_hole_eV": {"r²SCAN": -0.25, "LAK": -0.25, "HSE06": -0.25}}, {"line": "Ga 2p of atom 41", "neighbours": "O at 1.82, 1.83, 1.84 and 1.93 Å; nearest metal Ga at 3.09 Å", "initial-state_shift_in_r²SCAN_eV": -0.15, "shift_with_the_hole_eV": {"r²SCAN": -0.11, "LAK": -0.11, "HSE06": -0.12}}, {"line": "Ga 2p of atom 47", "neighbours": "O at 1.80, 1.84, 1.85 and 1.88 Å; nearest metal In at 3.01 Å", "initial-state_shift_in_r²SCAN_eV": 0.1, "shift_with_the_hole_eV": {"r²SCAN": 0.06, "LAK": 0.06, "HSE06": 0.06}}, {"line": "Zn 2p of atom 64", "neighbours": "O at 2.02, 2.02, 2.08, 2.13 and 2.37 Å; nearest metal Ga at 2.81 Å", "initial-state_shift_in_r²SCAN_eV": 0.37, "shift_with_the_hole_eV": {"r²SCAN": 0.35, "LAK": 0.36, "HSE06": 0.36}}, {"line": "Zn 2p of atom 69", "neighbours": "O at 2.01, 2.04, 2.10, 2.10 and 2.19 Å; nearest metal Zn at 3.01 Å", "initial-state_shift_in_r²SCAN_eV": -0.09, "shift_with_the_hole_eV": {"r²SCAN": -0.07, "LAK": -0.08, "HSE06": -0.08}}, {"line": "O 1s of atom 91", "neighbours_(and_how_many_O_each_metal_has)": "Ga at 1.92 Å (4 O), Ga at 1.99 Å (4 O), Ga at 2.07 Å (5 O), Zn at 2.16 Å (4 O)", "initial-state_shift_in_r²SCAN_eV": 0.73, "shift_with_the_hole_eV": {"r²SCAN": 0.67, "LAK": 0.69, "HSE06": 0.71}}, {"line": "O 1s of atom 95", "neighbours_(and_how_many_O_each_metal_has)": "Ga at 1.83 Å (4 O), Ga at 1.88 Å (4 O), Zn at 2.02 Å (4 O)", "initial-state_shift_in_r²SCAN_eV": -0.26, "shift_with_the_hole_eV": {"r²SCAN": -0.13, "LAK": -0.11, "HSE06": -0.13}}, {"line": "O 1s of atom 102", "neighbours_(and_how_many_O_each_metal_has)": "Ga at 1.82 Å (4 O), Ga at 1.83 Å (4 O), Zn at 1.97 Å (4 O)", "initial-state_shift_in_r²SCAN_eV": 0.1, "shift_with_the_hole_eV": {"r²SCAN": 0.34, "LAK": 0.36, "HSE06": 0.36}}, {"line": "O 1s of atom 116", "neighbours_(and_how_many_O_each_metal_has)": "Ga at 1.83 Å (4 O), Zn at 1.95 Å (4 O), Zn at 1.95 Å (4 O)", "initial-state_shift_in_r²SCAN_eV": -0.38, "shift_with_the_hole_eV": {"r²SCAN": -0.35, "LAK": -0.33, "HSE06": -0.36}}, {"line": "O 1s of atom 144", "neighbours_(and_how_many_O_each_metal_has)": "Ga at 1.86 Å (4 O), Zn at 1.94 Å (4 O), In at 2.14 Å (5 O)", "initial-state_shift_in_r²SCAN_eV": -0.23, "shift_with_the_hole_eV": {"r²SCAN": -0.29, "LAK": -0.27, "HSE06": -0.28}}, {"line": "O 1s of atom 152", "neighbours_(and_how_many_O_each_metal_has)": "Zn at 1.99 Å (4 O), Zn at 2.03 Å (4 O), Zn at 2.05 Å (4 O), In at 2.11 Å (5 O)", "initial-state_shift_in_r²SCAN_eV": -0.09, "shift_with_the_hole_eV": {"r²SCAN": -0.31, "LAK": -0.35, "HSE06": -0.32}}, {"line": "O 1s of atom 157", "neighbours_(and_how_many_O_each_metal_has)": "Zn at 1.91 Å (4 O), Zn at 1.93 Å (4 O), Zn at 2.01 Å (4 O), Ga at 2.23 Å (5 O)", "initial-state_shift_in_r²SCAN_eV": -0.32, "shift_with_the_hole_eV": {"r²SCAN": -0.5, "LAK": -0.54, "HSE06": -0.54}}, {"line": "O 1s of atom 162", "neighbours_(and_how_many_O_each_metal_has)": "Ga at 1.82 Å (4 O), Ga at 1.92 Å (4 O), Zn at 1.99 Å (4 O)", "initial-state_shift_in_r²SCAN_eV": -0.52, "shift_with_the_hole_eV": {"r²SCAN": -0.38, "LAK": -0.38, "HSE06": -0.39}}], "initial-state_shifts_of_all_its_atoms_in_r²SCAN_eV": {"In": {"atoms": 12, "standard_deviation": 0.26, "least": -0.41, "most": 0.43, "mean_by_neighbours,_where_three_or_more_have_them": {"the 7 with 5 O": 0.01, "the 5 with 6 O": -0.01}}, "Ga": {"atoms": 36, "standard_deviation": 0.29, "least": -0.78, "most": 0.58, "mean_by_neighbours,_where_three_or_more_have_them": {"the 28 with 4 O": 0.03, "the 7 with 5 O": -0.11}}, "Zn": {"atoms": 24, "standard_deviation": 0.24, "least": -0.47, "most": 0.37, "mean_by_neighbours,_where_three_or_more_have_them": {"the 21 with 4 O": 0.0, "the 3 with 5 O": 0.03}}, "O": {"atoms": 96, "standard_deviation": 0.43, "least": -0.96, "most": 1.03, "mean_by_neighbours,_where_three_or_more_have_them": {"the 24 with Ga2Zn": 0.02, "the 4 with Ga2Zn2": 0.48, "the 6 with Ga3": 0.39, "the 4 with GaZn2": -0.5, "the 3 with GaZn3": 0.13, "the 5 with In2Ga": -0.38, "the 3 with In2GaZn": 0.24, "the 13 with InGa2": 0.06, "the 3 with InGa2Zn": -0.2, "the 11 with InGaZn": -0.24, "the 9 with InGaZn2": 0.16}}}, "mean_binding_energy_of_O_1s_less_a_metal_line's,_less_the_same_in_its_crystalline_oxide_eV": {"In 3d, against In₂O₃": {"r²SCAN": 0.26, "LAK": 0.25, "HSE06": 0.22}, "Ga 2p, against β-Ga₂O₃": {"r²SCAN": -0.21, "LAK": -0.18, "HSE06": -0.24}, "Zn 2p, against ZnO": {"r²SCAN": -0.27, "LAK": -0.3, "HSE06": -0.26}}, "mean_seconds_for_one_hole_on_16_vCPUs,_with_the_last_two_starting_from_r²SCAN's_orbitals": {"the start in PBEsol": 274, "r²SCAN": 457, "LAK": 423, "HSE06": 2659}, "run_times": ["r²SCAN ground state, with core levels and field gradients, in VASP (168 atoms): 504 s on 16 vCPUs (Intel Xeon).", "single points with a core hole in r²SCAN, then LAK, then HSE06, in VASP, 14 runs (168 atoms): 1,977 to 5,329 s each on 16 vCPUs (AMD EPYC, Intel Xeon).", "LAK ground state, with core levels and field gradients, in VASP (168 atoms): 1,014 s on 16 vCPUs (Intel Xeon).", "HSE06 ground state, with core levels and field gradients, in VASP (168 atoms): 3,215 s on 16 vCPUs (AMD EPYC)."]}